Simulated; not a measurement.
{"formula": "C13H18N2O5", "space_group": "P-1", "property": "Bader charges", "method": {"name": "r²SCAN+rVV10, with Bader's analysis of the density", "program": "our DFT code", "known_error": "In our tests on over 100 crystals, our DFT code's and VASP's mean charges of an element differed by 0.01 e in the median, and by about 0.3 e at most, in perchlorates, where our DFT code's match a calculation with all the electrons."}, "notes": ["Sites are numbered by element in the order of the structure's list, and are given only where an element's atoms differ by 0.05 e or more.", "A Bader charge is not an oxidation state: in a salt it's usually smaller, and in an alloy it also counts how the atoms share the space.", "Our own script averages the atoms' charges, and gives any maximum of the density on a bond between two like atoms of a non-metal or metalloid to those atoms.", "The remaining notes are on the crystal's structure and ground state.", "In a crystal of molecules, the gap in r²SCAN+rVV10 was typically 35 to 45% narrower than by G₀W₀ in our tests."], "values": {"mean_charges_e": {"C": 0.46, "H": 0.17, "O": -1.25, "N": -1.34}, "charges_of_unlike_sites_e": {"C1": 1.55, "C2": -0.01, "C3": 1.65, "C4": 0.0, "C5": 0.54, "C6": 0.03, "C7": 0.04, "C8": 0.55, "C9": -0.03, "C10": -0.02, "C11": -0.02, "C12": 0.04, "C13": 1.64, "H1": 0.01, "H2": 0.01, "H3": 0.66, "H4": 0.12, "H5": 0.06, "H6": 0.08, "H7": 0.04, "H8": 0.01, "H9": 0.05, "H10": 0.5, "H11": -0.01, "H12": 0.08, "H13": 0.49, "H14": 0.63, "H15": 0.13, "H16": 0.01, "H17": 0.11, "H18": 0.0}, "mean_basin_volumes_Å3": {"C": 8.0, "H": 5.3, "O": 17.0, "N": 15.4}}, "structure": {"cell": {"a": 5.349, "b": 7.072, "c": 17.721, "alpha": 100.21, "beta": 93.16, "gamma": 103.18}, "sites": [["C", "2i", 0.0172, 0.2409, 0.0379], ["C", "2i", 0.0237, 0.8135, 0.8857], ["C", "2i", 0.089, 0.3586, 0.8302], ["C", "2i", 0.09, 0.3778, 0.7473], ["C", "2i", 0.0996, 0.9021, 0.7435], ["C", "2i", 0.1347, 0.6632, 0.3844], ["C", "2i", 0.1659, 0.6996, 0.303], ["C", "2i", 0.1706, 0.2418, 0.1752], ["C", "2i", 0.2654, 0.9222, 0.8734], ["C", "2i", 0.3039, 0.966, 0.8011], ["C", "2i", 0.3263, 0.6913, 0.5179], ["C", "2i", 0.3839, 0.7294, 0.4382], ["C", "2i", 0.4489, 0.2507, 0.4214], ["H", "2i", -0.0062, 0.7407, 0.4094], ["H", "2i", 0.0527, 0.5048, 0.3817], ["H", "2i", 0.1194, 0.7636, 0.0956], ["H", "2i", 0.1187, 0.9294, 0.6855], ["H", "2i", 0.1721, 0.5339, 0.7462], ["H", "2i", 0.1791, 0.7667, 0.5394], ["H", "2i", 0.2343, 0.302, 0.7236], ["H", "2i", 0.2383, 0.8583, 0.3047], ["H", "2i", 0.2395, 0.5337, 0.5151], ["H", "2i", 0.2656, 0.3973, 0.977], ["H", "2i", 0.3098, 0.6262, 0.2776], ["H", "2i", 0.3642, 0.3241, 0.1693], ["H", "2i", 0.3804, 0.4223, 0.0738], ["H", "2i", 0.365, 0.2512, 0.3138], ["H", "2i", 0.4189, 0.9695, 0.9203], ["H", "2i", 0.4693, 0.8869, 0.4414], ["H", "2i", 0.4895, 0.049, 0.7896], ["H", "2i", 0.4741, 0.3499, 0.5843], ["O", "2i", 0.1279, 0.7447, 0.1517], ["O", "2i", 0.1568, 0.8262, 0.0167], ["O", "2i", 0.2257, 0.1804, 0.4312], ["O", "2i", 0.2792, 0.4342, 0.8773], ["O", "2i", 0.4778, 0.7143, 0.6465], ["N", "2i", 0.1335, 0.1977, 0.2444], ["N", "2i", 0.2394, 0.3625, 0.0301]], "relaxed_in": "r²SCAN+rVV10", "starting_structure": "a measured one from the Crystallography Open Database"}, "ground_state": {"method": "r²SCAN+rVV10", "program": "our DFT code", "energy_above_hull_meV_per_atom": 130, "magnetic_order": "none"}, "notes_on_the_results": {"notes": ["The remaining notes are on the crystal's structure and ground state.", "Its volume ends 7% smaller than in the measured structure from which it began. The calculation leaves out thermal and zero-point expansion."]}, "run_times": {"this_property": ["Our DFT code, r²SCAN+rVV10 single point with Bader charges (76 atoms, 70 k-points): 60 s on 16 vCPUs (Intel Xeon)."]}}